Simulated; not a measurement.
{"formula": "C16H18Br2N2NiO2S4", "space_group": "P-1", "property": "relaxed structure and formation energy", "method": {"name": "r²SCAN+rVV10", "program": "dft", "known_error": "On molecular and organic crystals with hydrogen in our tests, none with a Hubbard U, it put 14 formation energies 0.1 eV per atom below their measured enthalpies, and made volumes 5% too small, on average. Its competing phases and elements may have used any of our builds. Put on one zero, their energies agreed within 0.13 meV per atom in nine of ten, but about one magnetic run in fifty ended in another state."}, "notes": ["The hull is built from a list of measured and predicted phases of these elements, in the same method. Most of those were relaxed by a learned potential and then loosely by DFT, which in a few left the potential's cell as it was.", "In our tests the cohesive energies of 22 transition metals missed by 0.4 eV per atom on average, and a compound carries its elements' errors in proportion.", "The formation energy leaves out zero-point energy, which matters with so much hydrogen.", "The cohesive energy is relative to free atoms, and not to free molecules.", "An organic compound can lie far above the hull and still keep, since its bonds change only over high barriers.", "The groups are judged by their atoms' distances, and leave out bonds to metals.", "A label such as H1 counts that element's sites, in the structure's order.", "Our list of phases has no other structure of this formula, so none was compared.", "Without a U, the gap in r²SCAN+rVV10 of a compound with moments on an open d shell can be several times too narrow.", "r²SCAN+rVV10 can choose the wrong magnetic order, or give one to a crystal that really has none."], "caution": "Some of these results are doubtful; see the notes after them.", "values": {"formation_energy_eV_per_atom": -0.111, "energy_above_hull_meV_per_atom": 265, "cohesive_energy_eV_per_atom": 4.57, "band_gap_eV": 1.82, "gap_is_direct": false, "least_direct_gap_eV": 1.93, "density_g_per_cm3": 1.93, "volume_Å3_per_atom": 11.8, "magnetic_order": "ferromagnetic", "kind_of_order_is_decided_in_this_method": false, "net_moment_μB_per_formula_unit": 2.0, "covalent_groups_of_non_metals_per_formula_unit": {"C5H4BrN": 2, "C3H5OS2": 2}, "dimensions_of_bonding": 0, "is_polar": false, "nearest_neighbours_Å": {"H–C": 1.08, "C–O": 1.33, "N–C": 1.34, "C–C": 1.39, "C–S": 1.69, "C–Br": 1.89, "N–Ni": 2.08}, "neighbours": {"N": "2 C at 1.34 Å (119° apart) and 1 Ni at 2.08 Å", "H1, H2, H3, H4, H5, H6, H7, H8 and H9": "1 C at 1.08 to 1.09 Å", "Ni": "2 N at 2.08 Å (180° apart) and 4 S (2 at 2.42 and 2 at 2.43 Å) [NiN₂S₄ octahedron, angles 74 to 106°]", "C1": "2 C at 1.39 Å (120° apart) and 1 Br at 1.89 Å", "C2 and C4": "1 H at 1.08 Å, 1 N at 1.34 Å and 1 C at 1.39 Å (N–C–C 122°)", "C3 and C6": "1 H at 1.08 Å and 2 C at 1.39 Å (C–C–C 118 to 119°)", "C5": "1 O at 1.33 Å and 2 S at 1.69 Å", "C7": "2 H at 1.09 Å (109° apart), 1 O at 1.46 Å and 1 C at 1.50 Å (O–C–C 107°)", "C8": "3 H at 1.09 Å and 1 C at 1.50 Å", "O": "2 C at 1.33 and 1.46 Å (119° apart)", "S1 and S2": "1 C at 1.69 Å and 1 Ni at 2.42 to 2.43 Å (C–S–Ni 83°)", "Br": "1 C at 1.89 Å"}, "lowest_mixture_of_other_formulas": [{"formula": "C", "share_of_atoms": 0.322}, {"formula": "NH4Br", "space_group": "P-43m", "share_of_atoms": 0.267, "formation_energy_eV_per_atom": -0.6, "structure_is_from": "the Materials Project"}, {"formula": "CH4", "space_group": "I-43m", "share_of_atoms": 0.167, "formation_energy_eV_per_atom": -0.258, "structure_is_from": "the Materials Project"}, {"formula": "H2O", "space_group": "R-3", "share_of_atoms": 0.133, "formation_energy_eV_per_atom": -1.067, "structure_is_from": "the Materials Project"}, {"formula": "NiS2", "space_group": "Pa-3", "share_of_atoms": 0.067, "formation_energy_eV_per_atom": -0.46, "structure_is_from": "the Materials Project"}, {"formula": "S", "share_of_atoms": 0.044}], "energy_above_that_mixture_meV_per_atom": 265}, "measured": ["Measured at an unlisted temperature: a = 6.840 Å, b = 9.195 Å, c = 9.756 Å, α = 76.12°, β = 73.94° and γ = 78.52° (Kant et al., Acta Crystallographica E, 2015; COD 2240332). The relaxed volume is 6.3% smaller. In the measured cell, the relaxed fractional coordinates put every atom but H within 0.15 Å of its measured place, and every H within 0.31 Å. A measured place of H is often rough, above all where it was found with X-rays, which hardly see H and put it too near the atom that it is bonded to.", "Measured: volume 12.59 Å³/atom (293 K, diffraction)."], "structure": {"cell": {"a": 6.658, "b": 9.028, "c": 9.625, "alpha": 75.61, "beta": 72.66, "gamma": 79.24}, "sites": [["N", "2i", 0.0592, 0.2286, 0.9191], ["H", "2i", 0.1846, 0.7188, 0.1832], ["H", "2i", 0.1455, 0.8378, 0.5369], ["H", "2i", 0.1832, 0.6478, 0.7543], ["H", "2i", 0.3031, 0.9862, 0.4318], ["H", "2i", 0.3043, 0.1975, 0.0171], ["H", "2i", 0.3979, 0.465, 0.912], ["H", "2i", 0.4096, 0.7642, 0.3071], ["H", "2i", 0.3811, 0.2178, 0.6239], ["H", "2i", 0.4488, 0.6376, 0.4722], ["Ni", "1a", 0, 0, 0], ["C", "2i", 0.0156, 0.5233, 0.2256], ["C", "2i", 0.0566, 0.6742, 0.165], ["C", "2i", 0.15, 0.5301, 0.7997], ["C", "2i", 0.2173, 0.2793, 0.9462], ["C", "2i", 0.2586, 0.9163, 0.7394], ["C", "2i", 0.2679, 0.4285, 0.8881], ["C", "2i", 0.3071, 0.868, 0.4958], ["C", "2i", 0.4556, 0.7559, 0.4086], ["O", "2i", 0.3869, 0.8634, 0.6226], ["S", "2i", 0.0004, 0.0182, 0.2465], ["S", "2i", 0.3639, 0.9107, 0.8809], ["Br", "2i", 0.1947, 0.3905, 0.3361]], "relaxed_in": "r²SCAN+rVV10", "before_relaxation": {"source": "a measured one from the Crystallography Open Database", "space_group": "P-1", "cell": {"a": 6.84, "b": 9.195, "c": 9.756, "alpha": 76.12, "beta": 73.94, "gamma": 78.52}, "sites": [["N", "2i", 0.0662, 0.2245, 0.9186], ["H", "2i", 0.1561, 0.7069, 0.1841], ["H", "2i", 0.1644, 0.843, 0.5326], ["H", "2i", 0.1801, 0.6161, 0.7715], ["H", "2i", 0.2966, 0.9742, 0.4509], ["H", "2i", 0.2986, 0.2055, 0.0044], ["H", "2i", 0.3821, 0.4427, 0.9092], ["H", "2i", 0.4089, 0.7752, 0.3276], ["H", "2i", 0.4155, 0.2083, 0.605], ["H", "2i", 0.4463, 0.6639, 0.4701], ["Ni", "1a", 0, 0, 0], ["C", "2i", 0.0106, 0.5299, 0.2192], ["C", "2i", 0.0477, 0.6755, 0.1639], ["C", "2i", 0.1516, 0.5174, 0.8081], ["C", "2i", 0.2205, 0.2725, 0.9455], ["C", "2i", 0.2488, 0.9107, 0.7473], ["C", "2i", 0.2696, 0.4151, 0.8907], ["C", "2i", 0.3014, 0.871, 0.5056], ["C", "2i", 0.4484, 0.7661, 0.4166], ["O", "2i", 0.3752, 0.8581, 0.6341], ["S", "2i", 0.0001, 0.0215, 0.2441], ["S", "2i", 0.3503, 0.9004, 0.8895], ["Br", "2i", 0.187, 0.3957, 0.3249]]}}, "notes_on_the_results": {"notes": ["DFT reaches this structure both by itself and after a learned potential has taken the relaxation's first steps. No distortion of lower symmetry was looked for, except any that an order of spins or orbitals brings, so the crystal may be unstable against one.", "Another state ties with parallel spins, which are shown by convention.", "The lowest orders that were compared lie within 1 meV per magnetic atom of each other, so in this method the crystal would order only below about 10 K, if at all, unless other pairs of spins couple more strongly.", "Its volume ends 6% smaller than in the measured structure from which it began. The calculation leaves out thermal and zero-point expansion.", "The strongest bonds, judged by their lengths, form separate NiC₁₆O₂N₂H₁₈S₄Br₂ groups, and the shortest contact between those is H–H at 2.32 Å. Between atoms other than H it is O–O at 3.21 Å.", "The formation energy is relative to N₂ molecules, H₂ molecules, ferromagnetic fcc Ni, graphite, O₂ molecules, orthorhombic S₈ and solid Br₂.", "The magnetic order is undecided, since the lowest states are too close to rank with confidence.", "The gap depends on the order: in r²SCAN+rVV10 and on the same k-points, another state, with opposed spins and no net moment, has a gap that is 0.06 eV wider.", "The band gap is indirect, from the zone-boundary point k = (0, 0, 0.5) to the zone-boundary point k = (0.5, 0, 0). Both edges of the gap belong to the majority spin. The least direct gap within one spin lies at the zone-boundary point k = (0.5, 0, 0.5). Here k is in the reciprocal axes of the conventional cell."]}, "run_times": {"relaxation_and_ground_state": ["The learned potential PET-OMat, first guess at the structure, which DFT may not use (45 atoms): 57 s on 4 vCPUs (AMD EPYC).", "r²SCAN+rVV10 single point, 19 runs: from 7 s (45 atoms, 12 k-points, light settings) to 35 s (45 atoms, 90 k-points, spin-polarised) on 16 vCPUs (AMD EPYC), summing to 4.1 min.", "r²SCAN+rVV10 relaxation, 9 runs: from 14 s (45 atoms, 40 k-points, 2 steps) to 73 s (90 atoms, 45 k-points, spin-polarised, 2 steps) on 16 vCPUs (AMD EPYC), summing to 5.6 min.", "r²SCAN+rVV10 single point with band energies, 2 runs (45 atoms, 90 k-points, spin-polarised): 57 s (bands at 88 k-points) and 61 s (bands at 59 k-points) on 16 vCPUs (AMD EPYC).", "Together these used 3.2 vCPU-hours."]}}